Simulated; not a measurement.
{"step": "C2H2* + O* → CHC* + OH*", "face": "Ni(111)", "about": "Part of a network of reactions for the thermal atomic layer deposition of Ni on itself. The slab was cut from the crystal at rev-vdW-DF2's lattice (a = 3.497 Å), and is 6.1 Å thick, with its lowest 50% of atoms held. It's a magnet in rev-vdW-DF2, with up to 0.7 μB on an atom, and the learned potentials that proposed its structures take no spin. In rev-vdW-DF2's tests of this slab with Cl, CO and an adatom, a finer k-mesh than the energies' moved an energy of adsorption by up to 0.01 eV (0.8%), a wider cell (where the site was the same) by 0.007 eV (0.4%), and more held layers by 0.01 eV (0.6%), where the percentages are of those energies' mean size. r²SCAN+rVV10 makes the clean slab a stronger magnet than rev-vdW-DF2 does (0.81 μB an atom against 0.65), and can stand apart on it: counted from CH₄ and H₂, it puts a C atom 0.48 eV higher, against at most 0.13 on the pure metals without spin.", "method": "Plane-wave PAW DFT in our DFT code. rev-vdW-DF2 made the structures and vibrations, from starts that learned potentials proposed, and r²SCAN+rVV10, optB88-vdW and RPBE are single points on those structures. optB88-vdW is close kin to rev-vdW-DF2, so their agreement shows little, and RPBE has no dispersion, so it binds large fragments too weakly. A star marks what is adsorbed. Each fragment is alone in its cell on a clean face, where a film that grows is crowded and rough. Energies are electronic, with no zero-point energy unless they say so. The slab is Ni64, with its lowest 32 atoms held, in a cell of 0.85 nm² by 22.5 Å, with a dipole correction. Its k-mesh is 2×2 shifted for structures and 3×3 shifted for energies, which are extrapolated from a Gaussian smearing of 0.2 eV. Each energy had a search for lower electronic states. rev-vdW-DF2's also tested for a magnet, and the other methods have spin only where it found one. Wavenumbers are with the slab held still, so by the reduced mass the stretch of a bond to one of its atoms is too low, by up to about half where that atom is much the lighter. Reactants and products are each at their lowest found, and apart, from runs that aren't among those timed here. Atoms count as bonded within 1.22 times the sum of their covalent radii plus 0.1 Å, and hollows of different stacking aren't told apart.", "search": "The learned potential PET-MAD began 18 scans and 40 guesses with the bonds half made, and refined the lowest, which it also tried at 24 other places. Another learned potential climbed from 32 copies of the lowest tops. DFT tried 2 of the lowest paths, and a lower one may exist. Moves between sites and conformers are taken to be faster than the step. One calculator jumped between all these structures, which is the likely cause of any warning on its trajectory's energy.", "known_errors": ["Against 15 barriers of small molecules on Ru, Rh, Ir and NiAl, derived from measurements (three are those of functionals that match molecular beams, one of them RPBE), the mean absolute error was 0.41 eV (46% of the mean size) in rev-vdW-DF2, 0.50 (55%) in r²SCAN+rVV10, 0.35 (39%) in optB88-vdW and 0.16 (18%) in RPBE. On average rev-vdW-DF2 put the 7 from the gas 0.56 eV (77%) too low, the 5 splittings on the surface 0.29 eV (31%) too low and the 3 recombinations 0.28 eV (22%) too high. In rev-vdW-DF2, 29 differences between them of over 0.2 eV (0.87 on average) were 58% off, and 86% had the right sign. So rev-vdW-DF2 missed our pass mark (0.2 eV and 25%, with differences under 50% off and 85% right in sign). RPBE met it. Trends between faces are barely tested. No measured case had a halogen, a precursor or a large ligand, or was on Mo or a silicide.", "A random 162 steps were searched again on PET-MAD alone, about three times as hard and from another seed. In rev-vdW-DF2 its top was over 0.1 eV lower (about 14% of a typical barrier) in 24, and that much higher in 11. Only 10 of the lower ones were converged saddles that lead to the products, and those were at most 0.5 eV lower.", "As a test of the program alone, VASP made r²SCAN+rVV10 single points on the same structures for 1099 steps of smaller fragments without spin. Its barriers differed from our DFT code's by a mean 0.004 eV (0.6% of their mean size), and by at most 0.03."], "outcome": "The top is a saddle that was converged on DFT's forces, with a negative curvature along its mode. DFT relaxations from its two sides gave the structures before and after it. Those could stop at 0.05 eV/Å, so either may be a shelf and no true minimum.", "top_above_the_reactants_eV": {"rev-vdW-DF2": 1.58, "r²SCAN+rVV10": 1.49, "optB88-vdW": 1.61, "RPBE": 1.6, "range": "0.12 eV, 8% of their mean size (0.12 eV without RPBE)"}, "reaction_energy_eV": {"rev-vdW-DF2": 0.54, "r²SCAN+rVV10": 0.32, "optB88-vdW": 0.52, "RPBE": 0.57, "range": "0.25 eV, 51% of their mean size (0.22 eV without RPBE)", "signs": "agree"}, "rates": {"about": "By transition-state theory, at kT/h over the highest in free energy of the top and the two sides, with no tunnelling, diffusion or count of equivalent paths. Where two fragments meet, a constant is per site, and is to be multiplied by both coverages. The adsorbate's atoms vibrate harmonically on a rigid slab, with imaginary modes and those under 50 cm⁻¹ raised to that, which understates the entropy of what is loosely bound.", "°C": [200, 300, 400], "forward": {"rev-vdW-DF2_zero_point_change_to_the_top_eV": -0.16, "rev-vdW-DF2_prefactor_over_the_top_at_300_°C_per_s": "1.7e+13", "log10_rate_constant_per_s": {"rev-vdW-DF2": [-2.0, 0.7, 2.7], "r²SCAN+rVV10": [-1.0, 1.5, 3.3], "optB88-vdW": [-2.4, 0.4, 2.4], "RPBE": [-2.3, 0.5, 2.5], "range": [1.4, 1.1, 0.9], "range_without_RPBE": [1.4, 1.1, 0.9]}}, "backward": {"rev-vdW-DF2_zero_point_change_to_the_top_eV": -0.14, "rev-vdW-DF2_prefactor_over_the_top_at_300_°C_per_s": "6.9e+12", "log10_rate_constant_per_s": {"rev-vdW-DF2": [3.2, 4.9, 6.1], "r²SCAN+rVV10": [2.0, 3.9, 5.2], "optB88-vdW": [2.8, 4.5, 5.8], "RPBE": [3.3, 5.0, 6.2], "range": [1.3, 1.1, 1.0], "range_without_RPBE": [1.2, 1.0, 0.9]}}}, "in_rev-vdW-DF2": {"apart": {"C2H2*": "C to 3 Ni (×2)", "O*": "O to 3 Ni", "CHC*": "C to 3 Ni (×2)", "OH*": "O to 3 Ni"}, "along_the_path": {"before": {"eV_against_the_top_on_the_structures_mesh": -1.34, "parting_C3–H4_Å": 1.1, "forming_H4–O5_Å": 2.62, "bonded": "C to 3 Ni (×2); O to 3 Ni"}, "top": {"eV_against_the_top_on_the_structures_mesh": 0.0, "parting_C3–H4_Å": 1.42, "forming_H4–O5_Å": 1.26, "bonded": "C to 3 Ni (×2); O to 3 Ni"}, "after": {"eV_against_the_top_on_the_structures_mesh": -0.76, "parting_C3–H4_Å": 2.78, "forming_H4–O5_Å": 0.98, "bonded": "C to 3 Ni (×2); O to 2 Ni"}}, "at_the_top": {"bonds_to_the_slab_Å": {"C1–Ni(s)": [2.02, 2.04, 2.05], "C3–Ni(s)": [1.95, 1.97, 1.99], "O5–Ni(s)": [1.87, 1.9, 2.13]}, "own_bonds_Å": {"C1–H2": 1.1, "C1–C3": 1.36}, "bader_charge_e": -1.28, "bader_charges_e": {"C1": -0.34, "H2": 0.11, "C3": -0.53, "H4": 0.44, "O5": -0.96}, "work_function_eV": {"clean": 5.33, "with_it": 5.15}, "d_band_centre_of_the_bonded_atoms_when_clean_eV": -1.46, "moment_of_the_cell_μB": {"clean": 41.45, "with_it": 40.59}, "largest_move_of_a_slab_atom_Å": 0.13, "wavenumbers_cm-1": "1672i 209 241 310 336 387 432 437 485 723 886 1009 1255 1385 3005", "structure_Å": "C1 0.00 0.00 1.49; H2 0.00 0.57 2.42; C3 0.05 -1.35 1.33; H4 0.72 -2.54 1.73; O5 1.43 -3.51 1.35; Ni(s) -1.32 -0.63 0.07; Ni(s) 1.32 -0.60 0.03; Ni(s) 0.01 1.47 0.10; Ni(s) -0.08 -2.79 0.02; Ni(s) 1.24 -4.95 0.12; Ni(s) 2.57 -2.80 0.06"}}, "run_times": ["a search for a fragment's poses with the learned potential PET-MAD (68 atoms): 101 s on 16 vCPUs (AMD EPYC).", "a search for a step's saddles with the learned potential PET-MAD (69 atoms): 1,173 s on 16 vCPUs (AMD EPYC).", "rev-vdW-DF2 search for a saddle and its ends in our DFT code, with the learned potential PET-MAD choosing the steps (69 atoms): 816 s on 16 vCPUs (AMD EPYC).", "rev-vdW-DF2 relaxation of a slab in our DFT code (64 atoms): 78 s on 16 vCPUs (AMD EPYC).", "rev-vdW-DF2 single point on a slab in our DFT code, with a search for lower electronic states, 3 runs (64 to 69 atoms): 135 to 168 s each on 16 vCPUs (AMD EPYC, Intel Xeon).", "r²SCAN+rVV10 single point on a slab in our DFT code, with a search for lower electronic states, 2 runs (64 to 69 atoms): 550 to 811 s each on 16 vCPUs (Intel Xeon).", "optB88-vdW single point on a slab in our DFT code, with a search for lower electronic states, 2 runs (64 to 69 atoms): 158 to 407 s each on 16 vCPUs (AMD EPYC, Intel Xeon).", "RPBE single point on a slab in our DFT code, with a search for lower electronic states, 2 runs (64 to 69 atoms): 114 to 316 s each on 16 vCPUs (AMD EPYC, Intel Xeon).", "searches for saddles and their ends with a learned potential, and not DFT (69 atoms): 10 s on one shared H100.", "rev-vdW-DF2 force constants of an adsorbate by finite differences in our DFT code (69 atoms): 1,052 s on 16 vCPUs (Intel Xeon)."]}